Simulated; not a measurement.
{"material": "amorphous Y₀.₈Sc₀.₂O₁.₀₉N₀.₂₇ on GaN", "family": "amorphous insulators on GaN and silicon carbide", "design": {"channel": "GaN", "host": "Y", "guest": "Sc", "share": 0.2, "nitrogen": 0.2}, "what": "one periodic stack of amorphous Y₀.₈Sc₀.₂O₁.₀₉N₀.₂₇ and GaN(0001), with two interfaces", "formula": "Ga120Sc9Y36H18N133O57", "method": "Quenched from the melt with the learned potential PET-MAD, and partly relaxed in r²SCAN with the channel's inner planes held. The barriers use this stack's line-up, HSE06 edges for the channel, and dielectric-dependent PBE0 edges for the vibrating glass. The channel is two mirrored halves, whose backs are capped with hydrogen and face each other across a gap.", "check_against_measurements": {"summary": "Barriers for holes were compared with 18 photoemission values from three groups, mostly of simple oxides on GaN. A change of insulator within one group's values was 0.63 eV off, against 1.03 eV for predicting no change, but among the metal oxides alone it was hardly better than predicting no change. Barriers for electrons failed the same check (1.6 eV off, no better than no change), and oxynitrides, the interface's own dipole and the other properties are unchecked.", "properties": {"barrier for holes": {"bar": "missed, with an error in a change of 0.63 eV, where 0.5 was allowed and predicting no change gives 1.03", "least_change_taken_as_resolved": "0.65 eV"}}, "failed": {"barrier for electrons": "an error in a change of 1.63 eV, against a bar of 0.50 and 1.60 for predicting no change"}}, "known_limit": "Against 12 measured cases on GaN and SiC, ten of this method's conduction edges were within about 0.8 eV, as often high as low. MgO's was about 3 eV too low, and that of an oxide of Al and Ti 1.5 eV too high. So a change in the barrier for electrons between insulators was no better than predicting none.", "caveats": ["By our own rule, a cell is partly crystallised if its cations' strongest Bragg peak is over half a perfect crystal's. Glassy ones have 0.15 to 0.4 of it, and some lie between.", "The hybrid's gaps of these glasses can miss those of real films by about 2 eV either way. Silica's is 9.9 eV against a measured 8.9 (Afanas'ev and Stesmans, 2000), and MgO's barriers on GaN are 2.3 eV for holes and 0.1 for electrons, against a measured 1.2 and 2.8 (Supardan and colleagues, 2019)."], "quench_ps": 13.8, "partly_crystallised": false, "strongest_bragg_peak_of_the_cations": 0.443, "barriers_ev": {"electrons": 0.882, "holes": -0.035}, "r2scan_gap_at_one_k_point_ev": 1.364, "largest_force_left_ev_angstrom": 0.084, "structure_from_learned_potential": {"lattice_angstrom": [[9.567, 5.524, 0.0], [-9.567, 5.524, 0.0], [0.0, 0.0, 47.07]], "sites_fractional": [["Ga", 0.9944, 0.5002, 0.5944], ["Ga", 0.1669, 0.8342, 0.5954], ["Ga", 0.9953, 0.9969, 0.5932], ["Ga", 0.1681, 0.3351, 0.5977], ["Ga", 0.3366, 0.6695, 0.5965], ["Ga", 0.3362, 0.1737, 0.5944], ["Ga", 0.5049, 0.5033, 0.5952], ["Ga", 0.6674, 0.8426, 0.5985], ["Ga", 0.4979, 0.9974, 0.5962], ["Ga", 0.6651, 0.3248, 0.5999], ["Ga", 0.8317, 0.666, 0.5966], ["Ga", 0.8407, 0.1699, 0.5932], ["N", 0.1672, 0.6673, 0.5828], ["N", 0.3344, 0.0031, 0.5826], ["N", 0.1654, 0.1681, 0.5825], ["N", 0.3347, 0.5009, 0.583], ["N", 0.4995, 0.8338, 0.5827], ["N", 0.5074, 0.3367, 0.5825], ["N", 0.6697, 0.6754, 0.5835], ["N", 0.8301, 0.9987, 0.5808], ["N", 0.6665, 0.1636, 0.5831], ["N", 0.8254, 0.4962, 0.5832], ["N", 0.9988, 0.8298, 0.5819], ["N", 0.0056, 0.3392, 0.5816], ["Ga", 0.1672, 0.6668, 0.541], ["Ga", 0.3338, 0.0004, 0.5409], ["Ga", 0.1667, 0.1676, 0.5408], ["Ga", 0.3333, 0.5, 0.5413], ["Ga", 0.5005, 0.8333, 0.5411], ["Ga", 0.5022, 0.3343, 0.5411], ["Ga", 0.6675, 0.6687, 0.5416], ["Ga", 0.8318, 0.9989, 0.5401], ["Ga", 0.6662, 0.1668, 0.5413], ["Ga", 0.8312, 0.499, 0.5414], ["Ga", 0.9996, 0.832, 0.5406], ["Ga", 0.0015, 0.3343, 0.5405], ["N", 0.0, 0.5, 0.5273], ["N", 0.1667, 0.8333, 0.5273], ["N", 0.0, 0.0, 0.5273], ["N", 0.1667, 0.3333, 0.5273], ["N", 0.3333, 0.6667, 0.5273], ["N", 0.3333, 0.1667, 0.5273], ["N", 0.5, 0.5, 0.5273], ["N", 0.6667, 0.8333, 0.5273], ["N", 0.5, 0.0, 0.5273], ["N", 0.6667, 0.3333, 0.5273], ["N", 0.8333, 0.6667, 0.5273], ["N", 0.8333, 0.1667, 0.5273], ["Ga", 0.0, 0.5, 0.4857], ["Ga", 0.1667, 0.8333, 0.4857], ["Ga", 0.0, 0.0, 0.4857], ["Ga", 0.1667, 0.3333, 0.4857], ["Ga", 0.3333, 0.6667, 0.4857], ["Ga", 0.3333, 0.1667, 0.4857], ["Ga", 0.5, 0.5, 0.4857], ["Ga", 0.6667, 0.8333, 0.4857], ["Ga", 0.5, 0.0, 0.4857], ["Ga", 0.6667, 0.3333, 0.4857], ["Ga", 0.8333, 0.6667, 0.4857], ["Ga", 0.8333, 0.1667, 0.4857], ["N", 0.1667, 0.6667, 0.4721], ["N", 0.3333, 1.0, 0.4721], ["N", 0.1667, 0.1667, 0.4721], ["N", 0.3333, 0.5, 0.4721], ["N", 0.5, 0.8333, 0.4721], ["N", 0.5, 0.3333, 0.4721], ["N", 0.6667, 0.6667, 0.4721], ["N", 0.8333, 1.0, 0.4721], ["N", 0.6667, 0.1667, 0.4721], ["N", 0.8333, 0.5, 0.4721], ["N", 0.0, 0.8333, 0.4721], ["N", 1.0, 0.3333, 0.4721], ["Ga", 0.1667, 0.6667, 0.4306], ["Ga", 0.3333, 1.0, 0.4306], ["Ga", 0.1667, 0.1667, 0.4306], ["Ga", 0.3333, 0.5, 0.4306], ["Ga", 0.5, 0.8333, 0.4306], ["Ga", 0.5, 0.3333, 0.4306], ["Ga", 0.6667, 0.6667, 0.4306], ["Ga", 0.8333, 1.0, 0.4306], ["Ga", 0.6667, 0.1667, 0.4306], ["Ga", 0.8333, 0.5, 0.4306], ["Ga", 0.0, 0.8333, 0.4306], ["Ga", 1.0, 0.3333, 0.4306], ["N", 0.0, 0.5, 0.417], ["N", 0.1667, 0.8333, 0.417], ["N", 0.0, 0.0, 0.417], ["N", 0.1667, 0.3333, 0.417], ["N", 0.3333, 0.6667, 0.417], ["N", 0.3333, 0.1667, 0.417], ["N", 0.5, 0.5, 0.417], ["N", 0.6667, 0.8333, 0.417], ["N", 0.5, 0.0, 0.417], ["N", 0.6667, 0.3333, 0.417], ["N", 0.8333, 0.6667, 0.417], ["N", 0.8333, 0.1667, 0.417], ["Ga", 0.0, 0.5, 0.3754], ["Ga", 0.1667, 0.8333, 0.3754], ["Ga", 0.0, 0.0, 0.3754], ["Ga", 0.1667, 0.3333, 0.3754], ["Ga", 0.3333, 0.6667, 0.3754], ["Ga", 0.3333, 0.1667, 0.3754], ["Ga", 0.5, 0.5, 0.3754], ["Ga", 0.6667, 0.8333, 0.3754], ["Ga", 0.5, 0.0, 0.3754], ["Ga", 0.6667, 0.3333, 0.3754], ["Ga", 0.8333, 0.6667, 0.3754], ["Ga", 0.8333, 0.1667, 0.3754], ["N", 0.1667, 0.6667, 0.3618], ["N", 0.3333, 1.0, 0.3618], ["N", 0.1667, 0.1667, 0.3618], ["N", 0.3333, 0.5, 0.3618], ["N", 0.5, 0.8333, 0.3618], ["N", 0.5, 0.3333, 0.3618], ["N", 0.6667, 0.6667, 0.3618], ["N", 0.8333, 1.0, 0.3618], ["N", 0.6667, 0.1667, 0.3618], ["N", 0.8333, 0.5, 0.3618], ["N", 0.0, 0.8333, 0.3618], ["N", 1.0, 0.3333, 0.3618], ["H", 0.3333, 1.0, 0.3401], ["H", 0.1667, 0.1667, 0.3401], ["H", 0.3333, 0.5, 0.3401], ["H", 0.5, 0.8333, 0.3401], ["H", 0.6667, 0.6667, 0.3401], ["H", 0.6667, 0.1667, 0.3401], ["H", 0.8333, 0.5, 0.3401], ["H", 0.0, 0.8333, 0.3401], ["H", 1.0, 0.3333, 0.3401], ["Ga", 0.0083, 0.506, 0.9999], ["Ga", 0.1764, 0.8427, 0.994], ["Ga", 0.003, 0.0016, 0.0063], ["Ga", 0.1623, 0.3314, 0.9998], ["Ga", 0.3363, 0.6698, 0.0063], ["Ga", 0.3481, 0.1813, 0.9949], ["Ga", 0.5009, 0.5132, 0.9996], ["Ga", 0.6738, 0.8415, 0.9996], ["Ga", 0.5019, 0.006, 0.9937], ["Ga", 0.6677, 0.3361, 0.0082], ["Ga", 0.8253, 0.6589, 0.9988], ["Ga", 0.8348, 0.1741, 0.0011], ["N", 0.1717, 0.6766, 0.0136], ["N", 0.3388, 0.0094, 0.0112], ["N", 0.1738, 0.1689, 0.0127], ["N", 0.3285, 0.4984, 0.0147], ["N", 0.5044, 0.8395, 0.0124], ["N", 0.5047, 0.3471, 0.0142], ["N", 0.6699, 0.6739, 0.014], ["N", 0.8385, 0.008, 0.0148], ["N", 0.6637, 0.1663, 0.0143], ["N", 0.8389, 0.5023, 0.0144], ["N", 0.9987, 0.8297, 0.0113], ["N", 0.0019, 0.3378, 0.0146], ["Ga", 0.1664, 0.6687, 0.0553], ["Ga", 0.3343, 0.0014, 0.0527], ["Ga", 0.1699, 0.1683, 0.0551], ["Ga", 0.3326, 0.4988, 0.056], ["Ga", 0.502, 0.8364, 0.0549], ["Ga", 0.498, 0.3342, 0.0558], ["Ga", 0.6672, 0.6674, 0.055], ["Ga", 0.8332, 0.0008, 0.0561], ["Ga", 0.6652, 0.164, 0.0558], ["Ga", 0.8356, 0.5017, 0.0561], ["Ga", 0.0008, 0.8311, 0.0545], ["Ga", 0.0006, 0.3341, 0.0554], ["N", 0.0, 0.5, 0.0688], ["N", 0.1667, 0.8333, 0.0688], ["N", 0.0, 0.0, 0.0688], ["N", 0.1667, 0.3333, 0.0688], ["N", 0.3333, 0.6667, 0.0688], ["N", 0.3333, 0.1667, 0.0688], ["N", 0.5, 0.5, 0.0688], ["N", 0.6667, 0.8333, 0.0688], ["N", 0.5, 0.0, 0.0688], ["N", 0.6667, 0.3333, 0.0688], ["N", 0.8333, 0.6667, 0.0688], ["N", 0.8333, 0.1667, 0.0688], ["Ga", 0.0, 0.5, 0.1104], ["Ga", 0.1667, 0.8333, 0.1104], ["Ga", 0.0, 0.0, 0.1104], ["Ga", 0.1667, 0.3333, 0.1104], ["Ga", 0.3333, 0.6667, 0.1104], ["Ga", 0.3333, 0.1667, 0.1104], ["Ga", 0.5, 0.5, 0.1104], ["Ga", 0.6667, 0.8333, 0.1104], ["Ga", 0.5, 0.0, 0.1104], ["Ga", 0.6667, 0.3333, 0.1104], ["Ga", 0.8333, 0.6667, 0.1104], ["Ga", 0.8333, 0.1667, 0.1104], ["N", 0.1667, 0.6667, 0.124], ["N", 0.3333, 1.0, 0.124], ["N", 0.1667, 0.1667, 0.124], ["N", 0.3333, 0.5, 0.124], ["N", 0.5, 0.8333, 0.124], ["N", 0.5, 0.3333, 0.124], ["N", 0.6667, 0.6667, 0.124], ["N", 0.8333, 1.0, 0.124], ["N", 0.6667, 0.1667, 0.124], ["N", 0.8333, 0.5, 0.124], ["N", 0.0, 0.8333, 0.124], ["N", 1.0, 0.3333, 0.124], ["Ga", 0.1667, 0.6667, 0.1655], ["Ga", 0.3333, 1.0, 0.1655], ["Ga", 0.1667, 0.1667, 0.1655], ["Ga", 0.3333, 0.5, 0.1655], ["Ga", 0.5, 0.8333, 0.1655], ["Ga", 0.5, 0.3333, 0.1655], ["Ga", 0.6667, 0.6667, 0.1655], ["Ga", 0.8333, 1.0, 0.1655], ["Ga", 0.6667, 0.1667, 0.1655], ["Ga", 0.8333, 0.5, 0.1655], ["Ga", 0.0, 0.8333, 0.1655], ["Ga", 1.0, 0.3333, 0.1655], ["N", 0.0, 0.5, 0.1791], ["N", 0.1667, 0.8333, 0.1791], ["N", 0.0, 0.0, 0.1791], ["N", 0.1667, 0.3333, 0.1791], ["N", 0.3333, 0.6667, 0.1791], ["N", 0.3333, 0.1667, 0.1791], ["N", 0.5, 0.5, 0.1791], ["N", 0.6667, 0.8333, 0.1791], ["N", 0.5, 0.0, 0.1791], ["N", 0.6667, 0.3333, 0.1791], ["N", 0.8333, 0.6667, 0.1791], ["N", 0.8333, 0.1667, 0.1791], ["Ga", 0.0, 0.5, 0.2207], ["Ga", 0.1667, 0.8333, 0.2207], ["Ga", 0.0, 0.0, 0.2207], ["Ga", 0.1667, 0.3333, 0.2207], ["Ga", 0.3333, 0.6667, 0.2207], ["Ga", 0.3333, 0.1667, 0.2207], ["Ga", 0.5, 0.5, 0.2207], ["Ga", 0.6667, 0.8333, 0.2207], ["Ga", 0.5, 0.0, 0.2207], ["Ga", 0.6667, 0.3333, 0.2207], ["Ga", 0.8333, 0.6667, 0.2207], ["Ga", 0.8333, 0.1667, 0.2207], ["N", 0.1667, 0.6667, 0.2343], ["N", 0.3333, 1.0, 0.2343], ["N", 0.1667, 0.1667, 0.2343], ["N", 0.3333, 0.5, 0.2343], ["N", 0.5, 0.8333, 0.2343], ["N", 0.5, 0.3333, 0.2343], ["N", 0.6667, 0.6667, 0.2343], ["N", 0.8333, 1.0, 0.2343], ["N", 0.6667, 0.1667, 0.2343], ["N", 0.8333, 0.5, 0.2343], ["N", 0.0, 0.8333, 0.2343], ["N", 1.0, 0.3333, 0.2343], ["H", 0.3333, 1.0, 0.256], ["H", 0.1667, 0.1667, 0.256], ["H", 0.3333, 0.5, 0.256], ["H", 0.5, 0.8333, 0.256], ["H", 0.6667, 0.6667, 0.256], ["H", 0.6667, 0.1667, 0.256], ["H", 0.8333, 0.5, 0.256], ["H", 0.0, 0.8333, 0.256], ["H", 1.0, 0.3333, 0.256], ["Sc", 0.1494, 0.5108, 0.6488], ["Y", 0.5106, 0.5004, 0.7238], ["Y", 0.8773, 0.1447, 0.8529], ["O", 0.5984, 0.9494, 0.6962], ["Y", 0.6328, 0.3628, 0.9333], ["O", 0.7469, 0.2464, 0.8538], ["Y", 0.0195, 0.3641, 0.713], ["Y", 0.9791, 0.9997, 0.897], ["Y", 0.8069, 0.9908, 0.7208], ["Y", 0.3402, 0.7805, 0.8201], ["O", 0.8903, 0.7901, 0.9146], ["O", 0.6765, 0.2908, 0.6396], ["O", 0.032, 0.0798, 0.7384], ["O", 0.3784, 0.9266, 0.8941], ["O", 0.123, 0.4283, 0.7534], ["N", 0.556, 0.492, 0.9106], ["Y", 0.3583, 0.3583, 0.6598], ["O", 0.0557, 0.9123, 0.8542], ["O", 0.3618, 0.3783, 0.8483], ["O", 0.2153, 0.0512, 0.8951], ["O", 0.149, 0.3154, 0.9612], ["O", 0.6532, 0.8596, 0.6387], ["O", 0.7284, 0.5674, 0.7502], ["N", 0.2968, 0.9423, 0.7014], ["Y", 0.6903, 0.0333, 0.7888], ["O", 0.0233, 0.4072, 0.8458], ["Y", 0.3842, 0.0939, 0.7934], ["O", 0.169, 0.6676, 0.7884], ["Y", 0.9867, 0.0216, 0.7831], ["O", 0.684, 0.5344, 0.6922], ["O", 0.8464, 0.3969, 0.7087], ["O", 0.3543, 0.3118, 0.7061], ["O", 0.4809, 0.57, 0.9639], ["Y", 0.3379, 0.0271, 0.6558], ["Y", 0.7087, 0.3303, 0.7461], ["O", 0.0339, 0.7582, 0.7407], ["Y", 0.5843, 0.7905, 0.8631], ["O", 0.7061, 0.1287, 0.7454], ["Y", 0.4153, 0.757, 0.6789], ["O", 0.0275, 0.5196, 0.9618], ["O", 0.8503, 0.4281, 0.9171], ["Sc", 0.1895, 0.8735, 0.8753], ["N", 0.5077, 0.2394, 0.8276], ["Sc", 0.8524, 0.6817, 0.7161], ["O", 0.3269, 0.6698, 0.6363], ["O", 0.3392, 0.7411, 0.7292], ["O", 0.2058, 0.1216, 0.8], ["Sc", 0.0163, 0.1487, 0.6541], ["O", 0.3057, 0.9451, 0.8369], ["O", 0.3592, 0.202, 0.6332], ["Sc", 0.2946, 0.6056, 0.762], ["Sc", 0.7224, 0.3584, 0.8222], ["Sc", 0.4153, 0.4799, 0.8089], ["N", 0.7816, 0.5283, 0.8484], ["Y", 0.9907, 0.336, 0.9356], ["O", 0.4663, 0.1753, 0.7494], ["Y", 0.4754, 0.978, 0.7333], ["O", 0.9847, 0.6799, 0.6871], ["O", 0.8704, 0.1687, 0.6314], ["N", 0.4087, 0.2449, 0.9572], ["N", 0.7505, 0.9032, 0.765], ["O", 0.147, 0.0788, 0.6756], ["Sc", 0.1585, 0.739, 0.7121], ["O", 0.4883, 0.986, 0.6366], ["Y", 0.8167, 0.4777, 0.664], ["Y", 0.664, 0.6886, 0.6597], ["O", 0.8264, 0.1853, 0.963], ["Y", 0.3498, 0.0403, 0.9325], ["O", 0.5603, 0.8023, 0.9104], ["Y", 0.6753, 0.6977, 0.9333], ["O", 0.344, 0.685, 0.8639], ["O", 0.2174, 0.4793, 0.9102], ["N", 0.5221, 0.0143, 0.9543], ["Y", 0.3473, 0.3977, 0.9365], ["O", 0.2705, 0.5261, 0.8118], ["N", 0.8085, 0.9174, 0.8636], ["O", 0.9011, 0.7886, 0.7985], ["O", 0.8297, 0.6638, 0.637], ["O", 0.1644, 0.5594, 0.6898], ["N", 0.1788, 0.8467, 0.9546], ["Y", 0.3311, 0.7246, 0.9116], ["O", 0.4464, 0.9315, 0.7814], ["Y", 0.9166, 0.48, 0.8741], ["O", 0.8326, 0.8299, 0.6949], ["Y", 0.969, 0.6482, 0.7803], ["O", 0.8706, 0.1271, 0.9095], ["Y", 0.2185, 0.4479, 0.8636], ["O", 0.9638, 0.9776, 0.6315], ["N", 0.4542, 0.5557, 0.7669], ["Y", 0.226, 0.1403, 0.8471], ["Y", 0.6925, 0.0861, 0.6565], ["O", 0.572, 0.941, 0.8346], ["O", 0.4759, 0.6076, 0.6882], ["O", 0.9814, 0.5003, 0.6339], ["O", 0.7205, 0.8772, 0.9621], ["Sc", 0.6942, 0.0137, 0.938], ["Y", 0.0283, 0.3823, 0.7978], ["O", 0.9098, 0.1674, 0.6884], ["Y", 0.008, 0.853, 0.6596], ["N", 0.17, 0.3404, 0.6394], ["Y", 0.8504, 0.7581, 0.8439], ["O", 0.5207, 0.5127, 0.6341], ["Y", 0.6809, 0.6981, 0.7805], ["O", 0.594, 0.6463, 0.8265], ["O", 0.0911, 0.2033, 0.8674], ["N", 0.9133, 0.1522, 0.8055], ["N", 0.8415, 0.4097, 0.785], ["O", 0.5389, 0.2353, 0.8954], ["Y", 0.5591, 0.4139, 0.8682], ["O", 0.1719, 0.8557, 0.6346], ["Y", 0.9839, 0.6711, 0.9357], ["Y", 0.222, 0.0993, 0.7188], ["Y", 0.5225, 0.0903, 0.8613], ["O", 0.7775, 0.5955, 0.9614], ["O", 0.0955, 0.6807, 0.8932]]}, "structure_after_r2scan": {"lattice_angstrom": [[9.567, 5.524, 0.0], [-9.567, 5.524, 0.0], [0.0, 0.0, 47.07]], "sites_fractional": [["Ga", 0.9921, 0.4981, 0.5943], ["Ga", 0.1661, 0.8328, 0.5956], ["Ga", 0.994, 0.9942, 0.5934], ["Ga", 0.1666, 0.3311, 0.5978], ["Ga", 0.3345, 0.6672, 0.5974], ["Ga", 0.334, 0.1697, 0.5946], ["Ga", 0.5021, 0.5001, 0.5949], ["Ga", 0.6664, 0.8383, 0.5976], ["Ga", 0.4978, 0.997, 0.596], ["Ga", 0.6616, 0.3232, 0.5992], ["Ga", 0.8298, 0.6633, 0.5967], ["Ga", 0.8387, 0.168, 0.5942], ["N", 0.1661, 0.6654, 0.583], ["N", 0.3334, 0.0006, 0.5824], ["N", 0.1638, 0.1648, 0.5823], ["N", 0.3326, 0.4993, 0.5831], ["N", 0.4976, 0.8311, 0.5828], ["N", 0.5034, 0.3335, 0.5821], ["N", 0.6679, 0.6718, 0.5831], ["N", 0.8295, 0.9977, 0.5809], ["N", 0.6665, 0.1627, 0.5828], ["N", 0.8241, 0.4948, 0.5828], ["N", 0.9974, 0.8273, 0.582], ["N", 0.0037, 0.3364, 0.5819], ["Ga", 0.1672, 0.6667, 0.5413], ["Ga", 0.3336, 0.0002, 0.5409], ["Ga", 0.1665, 0.1673, 0.5409], ["Ga", 0.3327, 0.4999, 0.5415], ["Ga", 0.4998, 0.8328, 0.5413], ["Ga", 0.5017, 0.3337, 0.541], ["Ga", 0.6674, 0.6683, 0.5414], ["Ga", 0.8319, 0.9992, 0.5403], ["Ga", 0.6665, 0.1666, 0.5413], ["Ga", 0.831, 0.4989, 0.5413], ["Ga", 0.9994, 0.8319, 0.5408], ["Ga", 0.0012, 0.3338, 0.5408], ["N", 0.0, 0.5, 0.5273], ["N", 0.1667, 0.8333, 0.5273], ["N", 0.0, 0.0, 0.5273], ["N", 0.1667, 0.3333, 0.5273], ["N", 0.3333, 0.6667, 0.5273], ["N", 0.3333, 0.1667, 0.5273], ["N", 0.5, 0.5, 0.5273], ["N", 0.6667, 0.8333, 0.5273], ["N", 0.5, 0.0, 0.5273], ["N", 0.6667, 0.3333, 0.5273], ["N", 0.8333, 0.6667, 0.5273], ["N", 0.8333, 0.1667, 0.5273], ["Ga", 0.0, 0.5, 0.4857], ["Ga", 0.1667, 0.8333, 0.4857], ["Ga", 0.0, 0.0, 0.4857], ["Ga", 0.1667, 0.3333, 0.4857], ["Ga", 0.3333, 0.6667, 0.4857], ["Ga", 0.3333, 0.1667, 0.4857], ["Ga", 0.5, 0.5, 0.4857], ["Ga", 0.6667, 0.8333, 0.4857], ["Ga", 0.5, 0.0, 0.4857], ["Ga", 0.6667, 0.3333, 0.4857], ["Ga", 0.8333, 0.6667, 0.4857], ["Ga", 0.8333, 0.1667, 0.4857], ["N", 0.1667, 0.6667, 0.4721], ["N", 0.3333, 1.0, 0.4721], ["N", 0.1667, 0.1667, 0.4721], ["N", 0.3333, 0.5, 0.4721], ["N", 0.5, 0.8333, 0.4721], ["N", 0.5, 0.3333, 0.4721], ["N", 0.6667, 0.6667, 0.4721], ["N", 0.8333, 1.0, 0.4721], ["N", 0.6667, 0.1667, 0.4721], ["N", 0.8333, 0.5, 0.4721], ["N", 0.0, 0.8333, 0.4721], ["N", 1.0, 0.3333, 0.4721], ["Ga", 0.1667, 0.6667, 0.4306], ["Ga", 0.3333, 1.0, 0.4306], ["Ga", 0.1667, 0.1667, 0.4306], ["Ga", 0.3333, 0.5, 0.4306], ["Ga", 0.5, 0.8333, 0.4306], ["Ga", 0.5, 0.3333, 0.4306], ["Ga", 0.6667, 0.6667, 0.4306], ["Ga", 0.8333, 1.0, 0.4306], ["Ga", 0.6667, 0.1667, 0.4306], ["Ga", 0.8333, 0.5, 0.4306], ["Ga", 0.0, 0.8333, 0.4306], ["Ga", 1.0, 0.3333, 0.4306], ["N", 0.0, 0.5, 0.417], ["N", 0.1667, 0.8333, 0.417], ["N", 0.0, 0.0, 0.417], ["N", 0.1667, 0.3333, 0.417], ["N", 0.3333, 0.6667, 0.417], ["N", 0.3333, 0.1667, 0.417], ["N", 0.5, 0.5, 0.417], ["N", 0.6667, 0.8333, 0.417], ["N", 0.5, 0.0, 0.417], ["N", 0.6667, 0.3333, 0.417], ["N", 0.8333, 0.6667, 0.417], ["N", 0.8333, 0.1667, 0.417], ["Ga", 0.0, 0.5, 0.3754], ["Ga", 0.1667, 0.8333, 0.3754], ["Ga", 0.0, 0.0, 0.3754], ["Ga", 0.1667, 0.3333, 0.3754], ["Ga", 0.3333, 0.6667, 0.3754], ["Ga", 0.3333, 0.1667, 0.3754], ["Ga", 0.5, 0.5, 0.3754], ["Ga", 0.6667, 0.8333, 0.3754], ["Ga", 0.5, 0.0, 0.3754], ["Ga", 0.6667, 0.3333, 0.3754], ["Ga", 0.8333, 0.6667, 0.3754], ["Ga", 0.8333, 0.1667, 0.3754], ["N", 0.1667, 0.6667, 0.3618], ["N", 0.3333, 1.0, 0.3618], ["N", 0.1667, 0.1667, 0.3618], ["N", 0.3333, 0.5, 0.3618], ["N", 0.5, 0.8333, 0.3618], ["N", 0.5, 0.3333, 0.3618], ["N", 0.6667, 0.6667, 0.3618], ["N", 0.8333, 1.0, 0.3618], ["N", 0.6667, 0.1667, 0.3618], ["N", 0.8333, 0.5, 0.3618], ["N", 0.0, 0.8333, 0.3618], ["N", 1.0, 0.3333, 0.3618], ["H", 0.3333, 1.0, 0.3401], ["H", 0.1667, 0.1667, 0.3401], ["H", 0.3333, 0.5, 0.3401], ["H", 0.5, 0.8333, 0.3401], ["H", 0.6667, 0.6667, 0.3401], ["H", 0.6667, 0.1667, 0.3401], ["H", 0.8333, 0.5, 0.3401], ["H", 0.0, 0.8333, 0.3401], ["H", 1.0, 0.3333, 0.3401], ["Ga", 0.0076, 0.5015, 0.9997], ["Ga", 0.1719, 0.8374, 0.9943], ["Ga", 0.0016, 0.9986, 0.006], ["Ga", 0.161, 0.3272, 0.9999], ["Ga", 0.3355, 0.6671, 0.0059], ["Ga", 0.3452, 0.1753, 0.9949], ["Ga", 0.4984, 0.5087, 0.9995], ["Ga", 0.6728, 0.8372, 0.9995], ["Ga", 0.5013, 0.0031, 0.9936], ["Ga", 0.6671, 0.3351, 0.0077], ["Ga", 0.8239, 0.6556, 0.9989], ["Ga", 0.8328, 0.1692, 0.001], ["N", 0.1704, 0.6723, 0.0135], ["N", 0.3368, 0.0044, 0.0112], ["N", 0.1723, 0.1651, 0.013], ["N", 0.3271, 0.4956, 0.0146], ["N", 0.5041, 0.8365, 0.0124], ["N", 0.5029, 0.3434, 0.0139], ["N", 0.6673, 0.6693, 0.0139], ["N", 0.8367, 0.0038, 0.0147], ["N", 0.6634, 0.1653, 0.014], ["N", 0.8392, 0.5, 0.0145], ["N", 0.996, 0.8267, 0.0118], ["N", 0.0002, 0.3333, 0.0145], ["Ga", 0.1663, 0.6684, 0.055], ["Ga", 0.3341, 0.0007, 0.0527], ["Ga", 0.1695, 0.1677, 0.0549], ["Ga", 0.3323, 0.4985, 0.0558], ["Ga", 0.5019, 0.8361, 0.0547], ["Ga", 0.4978, 0.334, 0.0554], ["Ga", 0.6669, 0.667, 0.0549], ["Ga", 0.833, 0.0005, 0.0559], ["Ga", 0.6651, 0.164, 0.0554], ["Ga", 0.8357, 0.5015, 0.0559], ["Ga", 0.0002, 0.8307, 0.0545], ["Ga", 0.0002, 0.3337, 0.0552], ["N", 0.0, 0.5, 0.0688], ["N", 0.1667, 0.8333, 0.0688], ["N", 0.0, 0.0, 0.0688], ["N", 0.1667, 0.3333, 0.0688], ["N", 0.3333, 0.6667, 0.0688], ["N", 0.3333, 0.1667, 0.0688], ["N", 0.5, 0.5, 0.0688], ["N", 0.6667, 0.8333, 0.0688], ["N", 0.5, 0.0, 0.0688], ["N", 0.6667, 0.3333, 0.0688], ["N", 0.8333, 0.6667, 0.0688], ["N", 0.8333, 0.1667, 0.0688], ["Ga", 0.0, 0.5, 0.1104], ["Ga", 0.1667, 0.8333, 0.1104], ["Ga", 0.0, 0.0, 0.1104], ["Ga", 0.1667, 0.3333, 0.1104], ["Ga", 0.3333, 0.6667, 0.1104], ["Ga", 0.3333, 0.1667, 0.1104], ["Ga", 0.5, 0.5, 0.1104], ["Ga", 0.6667, 0.8333, 0.1104], ["Ga", 0.5, 0.0, 0.1104], ["Ga", 0.6667, 0.3333, 0.1104], ["Ga", 0.8333, 0.6667, 0.1104], ["Ga", 0.8333, 0.1667, 0.1104], ["N", 0.1667, 0.6667, 0.124], ["N", 0.3333, 1.0, 0.124], ["N", 0.1667, 0.1667, 0.124], ["N", 0.3333, 0.5, 0.124], ["N", 0.5, 0.8333, 0.124], ["N", 0.5, 0.3333, 0.124], ["N", 0.6667, 0.6667, 0.124], ["N", 0.8333, 1.0, 0.124], ["N", 0.6667, 0.1667, 0.124], ["N", 0.8333, 0.5, 0.124], ["N", 0.0, 0.8333, 0.124], ["N", 1.0, 0.3333, 0.124], ["Ga", 0.1667, 0.6667, 0.1655], ["Ga", 0.3333, 1.0, 0.1655], ["Ga", 0.1667, 0.1667, 0.1655], ["Ga", 0.3333, 0.5, 0.1655], ["Ga", 0.5, 0.8333, 0.1655], ["Ga", 0.5, 0.3333, 0.1655], ["Ga", 0.6667, 0.6667, 0.1655], ["Ga", 0.8333, 1.0, 0.1655], ["Ga", 0.6667, 0.1667, 0.1655], ["Ga", 0.8333, 0.5, 0.1655], ["Ga", 0.0, 0.8333, 0.1655], ["Ga", 1.0, 0.3333, 0.1655], ["N", 0.0, 0.5, 0.1791], ["N", 0.1667, 0.8333, 0.1791], ["N", 0.0, 0.0, 0.1791], ["N", 0.1667, 0.3333, 0.1791], ["N", 0.3333, 0.6667, 0.1791], ["N", 0.3333, 0.1667, 0.1791], ["N", 0.5, 0.5, 0.1791], ["N", 0.6667, 0.8333, 0.1791], ["N", 0.5, 0.0, 0.1791], ["N", 0.6667, 0.3333, 0.1791], ["N", 0.8333, 0.6667, 0.1791], ["N", 0.8333, 0.1667, 0.1791], ["Ga", 0.0, 0.5, 0.2207], ["Ga", 0.1667, 0.8333, 0.2207], ["Ga", 0.0, 0.0, 0.2207], ["Ga", 0.1667, 0.3333, 0.2207], ["Ga", 0.3333, 0.6667, 0.2207], ["Ga", 0.3333, 0.1667, 0.2207], ["Ga", 0.5, 0.5, 0.2207], ["Ga", 0.6667, 0.8333, 0.2207], ["Ga", 0.5, 0.0, 0.2207], ["Ga", 0.6667, 0.3333, 0.2207], ["Ga", 0.8333, 0.6667, 0.2207], ["Ga", 0.8333, 0.1667, 0.2207], ["N", 0.1667, 0.6667, 0.2343], ["N", 0.3333, 1.0, 0.2343], ["N", 0.1667, 0.1667, 0.2343], ["N", 0.3333, 0.5, 0.2343], ["N", 0.5, 0.8333, 0.2343], ["N", 0.5, 0.3333, 0.2343], ["N", 0.6667, 0.6667, 0.2343], ["N", 0.8333, 1.0, 0.2343], ["N", 0.6667, 0.1667, 0.2343], ["N", 0.8333, 0.5, 0.2343], ["N", 0.0, 0.8333, 0.2343], ["N", 1.0, 0.3333, 0.2343], ["H", 0.3333, 1.0, 0.256], ["H", 0.1667, 0.1667, 0.256], ["H", 0.3333, 0.5, 0.256], ["H", 0.5, 0.8333, 0.256], ["H", 0.6667, 0.6667, 0.256], ["H", 0.6667, 0.1667, 0.256], ["H", 0.8333, 0.5, 0.256], ["H", 0.0, 0.8333, 0.256], ["H", 1.0, 0.3333, 0.256], ["Sc", 0.1402, 0.4975, 0.6487], ["Y", 0.5025, 0.4792, 0.724], ["Y", 0.8673, 0.1212, 0.8531], ["O", 0.586, 0.9165, 0.6969], ["Y", 0.6193, 0.3391, 0.9323], ["O", 0.7351, 0.2203, 0.855], ["Y", 0.999, 0.3444, 0.7139], ["Y", 0.9675, 0.9767, 0.897], ["Y", 0.8013, 0.9719, 0.7219], ["Y", 0.328, 0.757, 0.821], ["O", 0.8777, 0.7647, 0.9132], ["O", 0.6651, 0.2932, 0.638], ["O", 0.024, 0.055, 0.7394], ["O", 0.3659, 0.903, 0.8949], ["O", 0.1083, 0.4104, 0.7534], ["N", 0.5468, 0.4733, 0.9102], ["Y", 0.358, 0.3501, 0.66], ["O", 0.045, 0.8863, 0.8544], ["O", 0.3488, 0.3516, 0.8479], ["O", 0.2017, 0.0267, 0.8957], ["O", 0.1445, 0.304, 0.9617], ["O", 0.6549, 0.8509, 0.6375], ["O", 0.713, 0.5442, 0.7496], ["N", 0.2862, 0.9197, 0.7016], ["Y", 0.6793, 0.01, 0.7892], ["O", 0.0107, 0.384, 0.8459], ["Y", 0.3721, 0.0673, 0.7942], ["O", 0.1537, 0.6438, 0.79], ["Y", 0.9747, 0.9964, 0.784], ["O", 0.6756, 0.5224, 0.6911], ["O", 0.8278, 0.3793, 0.7088], ["O", 0.3615, 0.2874, 0.7051], ["O", 0.4726, 0.5563, 0.9633], ["Y", 0.3373, 0.0196, 0.6568], ["Y", 0.6916, 0.3057, 0.7466], ["O", 0.0185, 0.731, 0.7414], ["Y", 0.576, 0.7678, 0.8629], ["O", 0.6951, 0.1061, 0.7453], ["Y", 0.3945, 0.7269, 0.6825], ["O", 0.0253, 0.5063, 0.9616], ["O", 0.838, 0.4058, 0.9182], ["Sc", 0.1771, 0.8494, 0.8765], ["N", 0.4997, 0.2173, 0.8273], ["Sc", 0.8408, 0.6617, 0.7161], ["O", 0.319, 0.6605, 0.6375], ["O", 0.3231, 0.7152, 0.7299], ["O", 0.1926, 0.0915, 0.8007], ["Sc", 0.0138, 0.1393, 0.6548], ["O", 0.2967, 0.9238, 0.8381], ["O", 0.3492, 0.1891, 0.6333], ["Sc", 0.2817, 0.5817, 0.7637], ["Sc", 0.7135, 0.3315, 0.8231], ["Sc", 0.402, 0.452, 0.8088], ["N", 0.7724, 0.5029, 0.8486], ["Y", 0.9834, 0.3183, 0.9357], ["O", 0.451, 0.1456, 0.7502], ["Y", 0.4642, 0.9525, 0.7344], ["O", 0.9764, 0.6659, 0.687], ["O", 0.8639, 0.1617, 0.6326], ["N", 0.3987, 0.2285, 0.9568], ["N", 0.738, 0.8785, 0.7654], ["O", 0.1382, 0.0653, 0.6768], ["Sc", 0.144, 0.7181, 0.7129], ["O", 0.4897, 0.9865, 0.6358], ["Y", 0.8076, 0.4647, 0.6636], ["Y", 0.6562, 0.6768, 0.6601], ["O", 0.8224, 0.1676, 0.9629], ["Y", 0.3376, 0.0201, 0.9331], ["O", 0.5525, 0.7852, 0.9103], ["Y", 0.6662, 0.6797, 0.9331], ["O", 0.3347, 0.6596, 0.8639], ["O", 0.2053, 0.4548, 0.9095], ["N", 0.5204, 0.0082, 0.9542], ["Y", 0.3395, 0.3812, 0.9364], ["O", 0.258, 0.5005, 0.8115], ["N", 0.7989, 0.8955, 0.863], ["O", 0.8871, 0.7634, 0.7989], ["O", 0.8246, 0.658, 0.6369], ["O", 0.1472, 0.5363, 0.69], ["N", 0.1619, 0.8343, 0.9551], ["Y", 0.3206, 0.6984, 0.9101], ["O", 0.4331, 0.9035, 0.7818], ["Y", 0.9043, 0.4534, 0.875], ["O", 0.8238, 0.8132, 0.6952], ["Y", 0.9544, 0.6229, 0.7812], ["O", 0.8633, 0.1087, 0.9093], ["Y", 0.2061, 0.4209, 0.8631], ["O", 0.9636, 0.9718, 0.6316], ["N", 0.4406, 0.5296, 0.7669], ["Y", 0.215, 0.1129, 0.8477], ["Y", 0.6843, 0.0511, 0.6573], ["O", 0.5592, 0.9163, 0.8347], ["O", 0.4595, 0.5786, 0.6878], ["O", 0.9765, 0.4936, 0.6336], ["O", 0.7162, 0.8626, 0.9618], ["Sc", 0.6861, 0.9964, 0.9378], ["Y", 0.0156, 0.3598, 0.798], ["O", 0.9007, 0.1483, 0.6892], ["Y", 0.0035, 0.8431, 0.6602], ["N", 0.1666, 0.3304, 0.6393], ["Y", 0.84, 0.7337, 0.8446], ["O", 0.5147, 0.5056, 0.6335], ["Y", 0.6677, 0.6733, 0.781], ["O", 0.5795, 0.6183, 0.827], ["O", 0.0804, 0.1778, 0.8669], ["N", 0.9013, 0.1303, 0.8051], ["N", 0.8265, 0.3841, 0.7851], ["O", 0.5237, 0.2141, 0.8948], ["Y", 0.5472, 0.393, 0.8676], ["O", 0.1703, 0.8533, 0.6346], ["Y", 0.9737, 0.6521, 0.936], ["Y", 0.2172, 0.0813, 0.7198], ["Y", 0.5108, 0.0657, 0.862], ["O", 0.7727, 0.5854, 0.962], ["O", 0.086, 0.6561, 0.8938]]}, "definitions": "The barrier for holes is the channel's valence edge less the insulator's, and that for electrons is the insulator's conduction edge less the channel's. By our own rule, the glass's valence edge passes over one filled level for every 20 anions, which in oxides usually puts it 0.2 to 0.7 eV under the highest, and with nitrogen can put it further. Its conduction edge passes over up to as many empty levels that are spread over fewer than ten atoms.", "run_times": ["r²SCAN and HSE06 on the channel's crystal (4 atoms): 11 s on 16 vCPUs (Intel Xeon).", "melt, quench and vibrations of the glass with PET-MAD, 6 runs (104 atoms): 1,548 to 1,673 s each on 4 vCPUs (AMD EPYC).", "r²SCAN relaxation of the glass in the DFT code, 6 runs (104 atoms): 219 to 1,127 s each on 16 vCPUs (Intel Xeon).", "levels of the glass in the DFT code, once with HSE06 and twice with dielectric-dependent PBE0, 6 runs (104 atoms): 398 to 725 s each on 16 vCPUs (Intel Xeon).", "melt and quench of the insulator on the channel with PET-MAD, 10 runs (283 atoms): 1,204 to 2,532 s each on 16 vCPUs (AMD EPYC).", "r²SCAN relaxation of the stack in the DFT code, 10 runs (373 atoms): 457 to 1,214 s each on 16 vCPUs (Intel Xeon)."]}